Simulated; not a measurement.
{"title": "Co dissolved in Ag", "series": ["Co in elemental metals, on the host's site", "Guests in Ag, on the host's site"], "method": "Plane-wave PAW DFT in our DFT code, in a neutral periodic cell of the ideal crystal, of fixed size, at 0 K, with no zero-point energy or spin–orbit coupling. The learned potential PET-MAD-S 1.6 proposed starting structures, and gives none of the values. r²SCAN relaxed them with quicker settings: a 2×2×2 k-mesh, a smearing of 0.2 eV, coarser grids, larger cores for a host's late metals, and plane waves that fade out around 390 eV. r²SCAN's energies are single points at those structures, on a 6×6×6 mesh (interpolated from a coarser one) with that cutoff at 510 eV and a search for lower electronic and magnetic states, and are extrapolated from a smearing of 0.1 eV to none. PBEsol, RPBE and optB86b-vdW gave single points on the coarse mesh, with spin only where r²SCAN has moments and with those structures stretched to each one's own lattice, and take r²SCAN's correction for the mesh.", "definitions": "A solution energy is that of putting one guest atom in the crystal, and is positive where that costs energy. The guest comes from hexagonal close-packed Co, whose atoms' moments, in μB, are 1.8 in r²SCAN, 1.6 in PBEsol, 1.6 in RPBE and 1.6 in optB86b-vdW. A removed host atom joins the host. A relaxation volume is by how much the defect would swell a free crystal, from the cell's pressure. The strain energy is roughly what that swelling would take off the solution energy, and hasn't been taken off. A route's highest saddle includes the making of any vacancy, and so is its activation energy in equilibrium, along its easiest direction. Routes and sites that aren't listed aren't compared, and may be lower.", "known_errors": "These solution energies haven't been checked against measurements. In metals, solutes' activation energies by vacancies were on average 6% off the measured ones, and their differences 74%. That misses our mark for the differences. In tests, a final mesh 1.6 times as dense moved 9 solution energies by 0.03 eV on average (0.9% of their size, and 0.06 eV at most). Cells of twice the size moved 15 solution energies by 0.05 eV on average (1.4% of their size, and 0.19 eV at most). VASP in our DFT code's place moved 9 solution energies by 0.01 eV on average (0.3% of their size, and 0.03 eV at most).", "host": {"name": "Ag", "structure": "face-centred cubic", "space_group": "Fm-3m (225)", "r²SCAN lattice constants, Å": [4.105, 4.105, 4.105], "r²SCAN bulk modulus, GPa": 104, "supercell": "108 sites, at least 12.31 Å from their images"}, "sites": {"on the Ag site": {"solution energy, eV": {"r²SCAN": 1.02, "PBEsol": 1.51, "RPBE": 1.34, "optB86b-vdW": 1.49}, "agreement": "r²SCAN, PBEsol, RPBE and optB86b-vdW put it from 1.02 to 1.51 eV, a spread of 48% of r²SCAN's value.", "in r²SCAN": {"guest's nearest atoms' distances, Å": {"Ag": [2.86, 2.86, 2.86, 2.86, 2.86, 2.86, 2.86, 2.86, 2.86, 2.86, 2.86, 2.86]}, "guest's Bader charge, e": 0.32, "guest's Bader volume, Å³": 13.8, "guest's moment, μB": 2.01, "relaxation volume, Å³": -4.4, "those distances in the perfect crystal, Å": {"Ag": [2.9, 2.9, 2.9, 2.9, 2.9, 2.9, 2.9, 2.9, 2.9, 2.9, 2.9, 2.9]}, "guest's distance from the site, Å": 0.0, "largest move of a host atom, Å": 0.04, "strain energy of the fixed cell, eV": 0.0, "atoms around the guest (x y z from it, Å)": "Ag -2.02 -2.02 0.00; Ag -2.02 0.00 -2.02; Ag 0.00 -2.02 -2.02; Ag -2.02 2.02 0.00; Ag -2.02 0.00 2.03; Ag 0.00 2.02 -2.02; Ag 0.00 -2.02 2.02; Ag 2.03 0.00 -2.02; Ag 2.03 -2.02 0.00; Ag 0.00 2.02 2.02; Ag 2.03 0.00 2.02; Ag 2.03 2.02 0.00"}}}, "compared": {"each route's highest saddle over the guest on its lowest site, eV": {"by vacancies": {"r²SCAN": 1.52, "PBEsol": 1.84, "RPBE": 1.28, "optB86b-vdW": 1.69}}}, "run_times": ["r²SCAN relaxation of the perfect supercell, in our DFT code (108 atoms): 87 s on 16 vCPUs (AMD EPYC).", "r²SCAN single points at the full cutoff, on the fine mesh with a search for lower electronic states, and on the coarse mesh, in our DFT code, 2 runs (108 atoms): 41 to 59 s each on one H100.", "single points in PBEsol, RPBE, optB86b-vdW, in our DFT code, 2 runs (108 atoms): 11 to 51 s each on one H100.", "relaxations of a reference crystal or molecule in each functional, in our DFT code, 4 runs (1 to 2 atoms): 8 to 29 s each on 8 vCPUs (AMD EPYC).", "a search for single sites' forms with the learned potential PET-MAD-S 1.6, which only proposes structures (108 atoms): 110 s on 4 vCPUs (Intel Xeon).", "r²SCAN relaxations of one site, in our DFT code (108 atoms): 729 s on 8 vCPUs (AMD EPYC 9755)."]}